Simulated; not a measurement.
{"fragment": "CH3CHCHC", "formula": "C4H5", "face": "Co(0001)", "about": "Part of a network of reactions for the thermal atomic layer deposition of Co on itself. The slab was cut from the crystal at rev-vdW-DF2's lattice (a = 2.478, c = 4.003 Å), and is 6.0 Å thick, with its lowest 50% of atoms held. It's a magnet in rev-vdW-DF2, with up to 1.7 μB on an atom, and the learned potentials that proposed its structures take no spin. In rev-vdW-DF2's tests of this slab with Cl, CO and an adatom, a finer k-mesh than the energies' moved an energy of adsorption by up to 0.02 eV (1.2%), a wider cell (where the site was the same) by 0.01 eV (0.7%), and more held layers by 0.02 eV (0.9%), where the percentages are of those energies' mean size. r²SCAN+rVV10 makes the clean slab a stronger magnet than rev-vdW-DF2 does (1.80 μB an atom against 1.67), and can stand apart on it: counted from CH₄ and H₂, it puts a C atom 0.67 eV higher, against at most 0.13 on the pure metals without spin.", "method": "Plane-wave PAW DFT. rev-vdW-DF2 made the structures and vibrations, from starts that learned potentials proposed, and r²SCAN+rVV10, optB88-vdW and RPBE are single points on those structures. optB88-vdW is close kin to rev-vdW-DF2, so their agreement shows little, and RPBE has no dispersion, so it binds large fragments too weakly. A star marks what is adsorbed. Each fragment is alone in its cell on a clean face, where a film that grows is crowded and rough. Energies are electronic, with no zero-point energy unless they say so. The slab is Co64, with its lowest 32 atoms held, in a cell of 0.85 nm² by 22.5 Å, with a dipole correction. Its k-mesh is 2×2 shifted for structures and 3×3 shifted for energies, which are extrapolated from a Gaussian smearing of 0.2 eV. Each energy had a search for lower electronic states. rev-vdW-DF2's also tested for a magnet, and the other methods have spin only where it found one. Free molecules and solids were relaxed in rev-vdW-DF2 too, in cells and meshes of their own, and each method has one cutoff for them and the slab. Atoms count as bonded within 1.22 times the sum of their covalent radii plus 0.1 Å, and hollows of different stacking aren't told apart. Wavenumbers are with the slab held still, so by the reduced mass the stretch of a bond to one of its atoms is too low, by up to about half where that atom is much the lighter.", "search": "The learned potential PET-MAD relaxed 112 starts, which were made by docking it at random sites. It then tried 64 changes to the lowest. Another learned potential relaxed 144 more starts. DFT relaxed 5 of the proposed structures.", "known_errors": ["Against 9 binding energies of H, O and small molecules on Ru, Rh and Ir, derived from measurements, the mean absolute error was 0.33 eV (29% of the mean size) in rev-vdW-DF2, 0.49 (43%) in r²SCAN+rVV10, 0.33 (29%) in optB88-vdW and 0.29 (25%) in RPBE. In rev-vdW-DF2, all of them were too strong. RPBE's error is mostly that of NH₃ and two alkanes, which it binds too weakly or not at all. In rev-vdW-DF2, 7 differences between them of over 0.2 eV (0.61 on average) were 25% off, and 100% had the right sign. So rev-vdW-DF2 missed our pass mark (0.2 eV and 25%, with differences under 50% off and 85% right in sign). Trends between faces are barely tested. No measured case had a halogen, a precursor or a large ligand, or was on Mo or a compound.", "A random 75 early fragments were searched again, about three times as hard and from another seed. In rev-vdW-DF2 that found a state over 0.1 eV lower (3% of a mean formation energy) in 6 of them, by at most 0.8 eV. The larger ones among them had had about 50 to 65 starts on PET-MAD, where later ones have 112."], "first_starts_that_became_something_else_on_PET-MAD": {"CH2CHCHC* + H*": 3, "cyclo[CCCH(CH3)]* + H*": 1}, "formation_energy_eV": {"reaction": "4 CH4(g) → CH3CHCHC* + 5.5 H2(g)", "rev-vdW-DF2": 3.51, "r²SCAN+rVV10": 4.13, "optB88-vdW": 3.59, "RPBE": 5.13, "range": "1.62 eV, 40% of their mean size (0.62 eV without RPBE)", "signs": "agree"}, "in_rev-vdW-DF2": {"bonded": "C to 3 Co; C to 1 Co (×2)", "bonds_to_the_slab_Å": {"C1–Co(s)": [1.83, 1.85, 1.96], "C2–Co(s)": [2.04], "C4–Co(s)": [2.18]}, "own_bonds_Å": {"C1–C2": 1.42, "C2–H3": 1.1, "C2–C4": 1.43, "C4–H5": 1.12, "C4–C6": 1.51, "C6–H7": 1.1, "C6–H8": 1.1, "C6–H9": 1.1}, "bader_charge_e": -0.64, "bader_charges_e": {"C1": -0.52, "C2": -0.08, "H3": 0.06, "C4": -0.17, "H5": 0.01, "C6": 0.01, "H7": 0.01, "H8": 0.02, "H9": 0.01}, "work_function_eV": {"clean": 5.21, "with_it": 4.45}, "d_band_centre_of_the_bonded_atoms_when_clean_eV": -1.39, "moment_of_the_cell_μB": {"clean": 106.89, "with_it": 104.41}, "largest_move_of_a_slab_atom_Å": 0.17, "wavenumbers_cm-1": "79 112 163 214 254 298 390 448 482 600 805 869 952 1010 1076 1109 1171 1253 1352 1356 1411 1427 2675 2905 2949 3007 3021", "poses_and_their_eV_above_it_on_the_structures_mesh": [["C to 3 Co; C to 1 Co (×2)", 0.0], ["C to 3 Co; C to 1 Co (×2)", 0.12]], "structure_Å": "C1 0.00 0.00 1.19; C2 0.92 -0.56 2.11; H3 1.54 0.07 2.77; C4 1.17 -1.97 2.01; H5 0.24 -2.58 1.95; C6 2.25 -2.60 2.86; H7 2.60 -3.56 2.46; H8 1.85 -2.80 3.87; H9 3.12 -1.94 2.96; Co(s) -1.17 -0.81 0.01; Co(s) 1.44 -0.85 0.16; Co(s) 0.13 1.42 0.03"}, "run_times": ["a search for a fragment's poses with the learned potential PET-MAD (73 atoms): 403 s on 16 vCPUs (Intel Xeon).", "relaxations with a learned potential, and not DFT (73 atoms): 20 s on one shared H100.", "rev-vdW-DF2 relaxation of a slab, 6 runs (64 to 73 atoms): 82 to 771 s each on 16 vCPUs (AMD EPYC, Intel Xeon).", "rev-vdW-DF2 single point on a slab, with a search for lower electronic states, 3 runs (64 to 73 atoms): 132 to 294 s each on 16 vCPUs (AMD EPYC, Intel Xeon).", "r²SCAN+rVV10 single point on a slab, with a search for lower electronic states, 2 runs (64 to 73 atoms): 241 to 993 s each on 16 vCPUs (AMD EPYC, Intel Xeon).", "optB88-vdW single point on a slab, with a search for lower electronic states, 2 runs (64 to 73 atoms): 277 to 375 s each on 16 vCPUs (Intel Xeon).", "RPBE single point on a slab, with a search for lower electronic states, 2 runs (64 to 73 atoms): 124 to 384 s each on 16 vCPUs (AMD EPYC, Intel Xeon).", "rev-vdW-DF2 force constants of an adsorbate by finite differences in the DFT code, 2 runs (73 atoms): 949 to 1,300 s each on 16 vCPUs (Intel Xeon)."]}